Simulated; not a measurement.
{"formula": "Ca2PoF2", "space_group": "I4/mmm", "property": "refractive index and optical absorption", "method": {"name": "r²SCAN with spin–orbit coupling, by independent particles, with the shift that would give HSE06's gap without the coupling, and without excitons, local fields or phonons", "program": "dft", "known_error": "In our tests it missed 15 measured gaps of compounds of Tl, Pb or Bi by 0.4 eV on average, mostly too low, and eight refractive indices were 4% too high."}, "notes": ["Each transition is smeared by 0.1 eV, which limits how well an onset is placed.", "The remaining notes are on the crystal's structure and ground state.", "Nearly all the compounds of Po from which the hull is built are copies of like elements' compounds, so a missing competing phase is likelier than usual.", "Without spin–orbit coupling, the gap in r²SCAN of a compound of Pb, Bi or Po can be far wider than the real one, as it is in PbTe and Bi₂Te₃.", "With spin–orbit coupling a gap in r²SCAN is usually too narrow, so it needn't be nearer the real one than the gap without."], "values": {"refractive_index_at_long_wavelengths": 2.34, "electronic_permittivity": 5.49, "refractive_index_at_589_nm": 2.64, "refractive_index_at_589_nm_by_polarisation": {"across c": 2.82, "along c": 2.26}, "birefringence_at_long_wavelengths": 0.291, "birefringence_at_589_nm": 0.557, "abbe_number": null, "onset_of_direct_absorption_at_1_per_μm_eV": 2.18, "onset_above_band_gap_eV": 0.53, "onset_of_direct_absorption_at_10_per_μm_eV": 3.06, "direct_absorption_at_589_nm_per_μm": 0, "efficiency_of_an_ideal_solar_cell_0.5_μm_thick_by_direct_absorption_percent": 13.3}, "structure": {"cell": {"a": 4.02, "c": 12.569}, "sites": [["Ca", "4e", 0, 0, 0.3479], ["Po", "2a", 0, 0, 0], ["F", "4d", 0, 0.5, 0.25]], "relaxed_in": "r²SCAN", "starting_structure": "a guess, made by putting other elements into another crystal's structure, with its cell estimated from like compounds, by learned potentials and a fit to DFT's volumes"}, "ground_state": {"method": "r²SCAN", "program": "dft", "energy_above_hull_meV_per_atom": 41, "magnetic_order": "none"}, "notes_on_the_results": {"notes": ["Every transition is moved up by 0.31 eV, which without the coupling would make the least direct gap 2.80 eV, as in HSE06. The coupling narrows r²SCAN's least direct gap by 0.66 eV, to 1.83 eV, which the shift makes 2.14 eV. It narrows r²SCAN's band gap by 0.18 eV, and the same change turns the 1.83 eV in HSE06 into 1.65 eV.", "Some polarisation reaches 1 per μm at 2.15 eV, and at 3.30 eV all of them do, a spread of 1.15 eV. By axis, it is first reached at 2.15 eV across c and 3.30 eV along c.", "Up to 9 eV, the mean ε₂, smoothed by 0.1 eV, has peaks of 7.4 at 4.0 eV, 7.9 at 5.4 eV, 6.5 at 6.2 eV and 4.1 at 7.8 eV.", "The mean index rises by 0.1910 from 656 to 486 nm, for an Abbe number of 8.6, which doesn't count, since the crystal absorbs at or near those wavelengths.", "Sunlight (AM1.5G) offers 23.9 mA/cm² above the band gap of 1.65 eV, of which a film 500 nm thick on a mirror, with no reflection at its front, absorbs 10.8 by direct transitions. With only the radiative loss of a perfect absorber with that gap, a film's efficiency would be 13.3%. With so indirect a gap a real film also absorbs with a phonon's help, as silicon does, and could be far more efficient.", "Without the coupling, by the same functional and shift, absorption would reach 1 per μm at 2.80 eV, which is 0.97 eV above its band gap of 1.83 eV; the spread between polarisations would be 0.95 eV; the index at 589 nm would be 2.52; a film's efficiency would be 4.1%."]}, "run_times": {"this_property": ["r²SCAN single point (5 atoms, 100 k-points): 5 s on 4 vCPUs (Intel Xeon).", "HSE06 single point with band energies (5 atoms, 147 k-points, bands at 4 k-points): 31 s on 16 vCPUs (AMD EPYC).", "r²SCAN+SOC single point with band energies (5 atoms, 100 k-points, with a search for the band edges over many further k-points): 26 s on 16 vCPUs (Intel Xeon).", "r²SCAN+SOC single point with independent-particle optics (5 atoms, 147 k-points, 31,752-point k-mesh for the optics, 62 empty bands): 14 min on 32 vCPUs (Intel Xeon).", "r²SCAN single point with independent-particle optics (5 atoms, 147 k-points, 31,752-point k-mesh for the optics, 31 empty bands): 2.0 min on 16 vCPUs (Intel Xeon).", "r²SCAN single point with independent-particle optics (5 atoms, 147 k-points, 31 empty bands, k·p interpolation between the k-points): 57 s on 4 vCPUs (Intel Xeon).", "Together these used 8.3 vCPU-hours."]}}